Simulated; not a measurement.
{"material": "amorphous SiO₂/largely crystalline HfO₂ with an oxide layer of 75% Mo and 25% Tc", "family": "dipole layers between amorphous silica and largely crystalline hafnia", "design": {"dopant": "Tc", "codopant": "Mo", "share": 75}, "added_cations_1e14_per_cm2": {"Mo": 5.44, "Tc": 1.81}, "method": "Learned potentials made this structure. NEP89 quenched the two films, and PET-MAD relaxed them, and then, with every mass set to 25 u, melted the middle of the stack at 5000 K, held it at 3200 K for 4.5 ps, cooled it to 1400 K in 9 ps and then to 100 K, and relaxed it. r²SCAN at 500 eV (PAW, Γ point, dipole correction) then relaxed it for up to 12 steps, towards 0.12 eV/Å. Atoms tagged 0 stayed where the potentials put them, and those tagged 2 moved as one body. The undoped stacks' and crystalline oxides' values were calculated beforehand in the DFT code, with the same PAW files. A threshold shift is the vacuum step of a blank, which is the same stack with a layer of HfO₂, less this stack's. In trials with Tc alone, no chain of bonds joined the silica to the hafnia in 8 of 11 cells. The shift of such a cell is that of two separate faces with the oxide between them, and not of a bonded gate stack.", "check_against_measurements": "This method missed its check: for six elements, differences between mean shifts were 0.32 V off, where 0.25 was allowed and predicting no change gives 0.44. That supports a large change's direction, and not its size. The other quantities are unchecked. No measured shift was compared for Mo. No measured shift was compared for Tc.", "limits": "There is no silicon channel, gate metal or fixed charge, and the layer was put at the interface by hand. The potentials have no explicit long-range electrostatics. PET-MAD's energies favour large dipoles more than r²SCAN's do, so it probably exaggerates differences between layers. The slab's free faces can set its gap. The melt's height is fixed by an assumed volume for each oxide, which the added thickness mostly repeats.", "note": "This is one small glass. Its step scatters from glass to glass by 0.6 to 1.2 V, depending on the layer, so only the mean of many is a prediction. A state's shares are as the DFT code divides it among the atoms, and another division would give other shares.", "zero_of_the_shifts": "The blank only adds HfO₂ to HfO₂, which should shift nothing, yet its vacuum step lies 0.26 ± 0.05 V from that of the stack with no layer, for an unknown cause. So the zero of these shifts is unsure by about that much, and those from the blank were mostly more negative than the measured ones.", "r2SCAN": {"vacuum_step_hafnia_less_silica_eV": -2.125, "slab_gap_eV": 1.102, "highest_filled_state_shares": {"Si": 0.0, "O": 0.96, "Hf": 0.02, "Tc": 0.0, "Mo": 0.02}, "lowest_empty_state_shares": {"Si": 0.0, "O": 0.45, "Hf": 0.04, "Tc": 0.51, "Mo": 0.0}, "threshold_shift_V": 0.293, "largest_force_left_eV_per_angstrom": 0.764, "dopants": {"Mo": {"effective_coordination_number": 3.65, "oxygen_bond_angstrom": 1.767, "share_of_its_oxygens_on_Si": 0.08, "share_of_its_oxygens_on_Hf": 0.46}, "Tc": {"effective_coordination_number": 4.65, "oxygen_bond_angstrom": 1.775, "share_of_its_oxygens_on_Si": 0.0, "share_of_its_oxygens_on_Hf": 0.6}}, "Si_O_Si_bridges": 47, "oxygens_on_one_Si": 2, "O_O_bonds": 0}, "structure_from_the_learned_potentials": {"cell_angstrom": [10.5, 10.5, 31.0], "elements": "Si O O O O Si O Si O O O O O O O O Si O O O O Si Si O Si Si Si Si O O O O O O O O O Si O O O Si Si O O O Si O Si Si Si Si O O Si O O O O O O O Si Si O O Si Si O Si O O Hf O O O Hf O O Hf O Hf Hf Hf O O O Hf Hf Hf O O O O O O O O O O O Hf O Hf Hf O O O Hf Hf O Hf O Hf O O O O O Hf Hf O O O O O Hf O O O O Hf Hf O Hf O O O O O O O Hf Hf O O O Tc O Mo O O Mo O O O O O O Mo O O Mo O O Mo O O O O O O Tc Mo O O O", "tags": "111110011001101000000000011101110111111111001001100110110110101100000001212111111121211212121212122122221121111111212222212221112212211122221222111111111111111111111111111111111", "positions_angstrom": [[1.68, 9.505, 11.299], [4.393, 6.183, 14.726], [8.598, 10.406, 12.972], [2.271, 7.971, 11.152], [4.068, 0.313, 10.124], [8.188, 0.898, 6.721], [1.486, 5.811, 5.072], [3.611, 1.118, 11.446], [0.139, 6.48, 11.48], [5.612, 6.841, 7.069], [10.018, 4.666, 8.332], [8.43, 3.442, 9.89], [5.323, 3.854, 13.595], [2.063, 1.444, 7.692], [8.667, 9.19, 10.453], [3.98, 1.221, 5.744], [5.26, 0.381, 6.314], [0.76, 6.857, 7.388], [5.217, 0.581, 7.915], [10.128, 4.132, 5.825], [8.543, 2.496, 7.048], [6.962, 6.324, 7.868], [1.515, 7.2, 5.982], [6.756, 0.891, 5.909], [4.861, 9.972, 9.023], [1.678, 6.453, 11.02], [9.831, 2.704, 10.274], [8.777, 1.537, 12.951], [9.312, 0.175, 5.747], [2.781, 2.501, 11.186], [8.144, 5.533, 11.463], [2.454, 5.213, 11.754], [3.102, 7.544, 6.195], [0.267, 9.387, 12.031], [6.175, 3.74, 11.146], [2.664, 10.489, 12.172], [6.236, 9.401, 9.656], [0.021, 3.778, 14.112], [1.478, 10.284, 9.878], [10.361, 1.734, 9.085], [6.688, 5.462, 9.239], [5.93, 2.846, 12.486], [1.259, 4.335, 5.786], [4.125, 8.691, 8.33], [1.73, 5.953, 9.493], [7.865, 5.227, 7.002], [2.407, 1.551, 6.062], [8.83, 7.725, 12.727], [9.314, 6.2, 12.368], [0.943, 5.465, 8.209], [9.067, 4.085, 7.081], [7.742, 9.17, 9.1], [7.312, 2.193, 12.97], [0.387, 9.993, 7.612], [9.165, 9.175, 12.041], [9.594, 2.423, 14.066], [1.448, 0.438, 5.366], [9.54, 1.758, 11.539], [0.739, 6.088, 22.015], [7.754, 7.709, 8.3], [0.526, 3.711, 10.714], [8.077, 10.421, 8.066], [7.365, 4.569, 10.426], [1.821, 3.697, 11.717], [0.643, 8.482, 5.429], [5.111, 9.277, 5.99], [0.287, 9.986, 5.988], [4.492, 8.036, 6.873], [2.027, 2.975, 5.328], [0.948, 0.635, 8.613], [1.867, 4.512, 7.289], [0.631, 4.121, 15.589], [8.36, 9.619, 24.389], [2.722, 8.978, 15.194], [4.479, 9.612, 25.875], [5.961, 3.506, 19.084], [9.848, 0.843, 21.827], [0.28, 1.018, 19.79], [3.731, 7.6, 17.287], [2.109, 5.895, 20.343], [5.759, 5.741, 16.977], [4.458, 8.073, 21.728], [0.525, 0.858, 25.486], [1.723, 9.69, 19.744], [7.244, 0.87, 24.106], [8.744, 7.788, 20.35], [0.775, 4.388, 20.236], [5.776, 0.865, 25.5], [4.605, 10.022, 18.365], [3.117, 6.103, 24.395], [5.805, 9.664, 22.013], [1.67, 9.605, 25.914], [6.378, 7.517, 21.121], [4.479, 6.107, 25.877], [9.783, 4.767, 17.901], [1.671, 6.102, 25.914], [9.713, 1.069, 16.796], [6.924, 6.119, 25.928], [1.674, 2.604, 25.913], [8.696, 6.132, 22.243], [4.529, 4.363, 23.912], [0.527, 7.856, 25.49], [4.525, 0.86, 23.914], [0.526, 4.355, 25.489], [1.837, 2.581, 20.295], [3.01, 0.892, 20.167], [4.482, 2.615, 25.869], [7.374, 6.111, 18.95], [7.294, 9.485, 20.555], [10.203, 7.871, 21.768], [3.263, 4.06, 20.281], [4.524, 0.751, 21.648], [4.304, 6.276, 19.617], [10.03, 4.372, 21.834], [9.772, 0.87, 23.902], [3.303, 2.517, 22.279], [9.776, 7.864, 23.907], [4.529, 7.855, 23.917], [9.729, 9.619, 25.86], [5.776, 4.365, 25.502], [8.362, 6.119, 24.395], [3.529, 6.142, 22.1], [7.247, 7.867, 24.109], [6.925, 2.616, 25.922], [6.922, 9.616, 25.919], [1.28, 7.751, 20.232], [4.552, 4.131, 21.79], [8.631, 9.508, 22.259], [1.998, 0.855, 24.098], [9.73, 6.113, 25.868], [8.587, 2.744, 22.268], [8.36, 2.62, 24.391], [3.115, 9.606, 24.396], [1.873, 5.657, 18.264], [7.404, 2.794, 20.46], [3.727, 3.942, 17.233], [9.774, 4.367, 23.906], [2.002, 7.854, 24.105], [7.247, 4.372, 24.111], [1.998, 4.355, 24.1], [3.293, 9.625, 22.344], [9.732, 2.615, 25.862], [5.778, 7.862, 25.504], [3.115, 2.607, 24.391], [5.021, 9.306, 13.557], [4.932, 1.6, 12.222], [3.73, 8.879, 19.965], [7.556, 6.165, 20.596], [7.084, 5.958, 14.403], [5.205, 3.135, 17.483], [6.342, 4.99, 21.335], [5.995, 8.414, 18.583], [5.708, 5.139, 14.929], [5.222, 9.633, 16.34], [4.808, 1.412, 17.558], [5.714, 0.345, 19.865], [3.89, 0.997, 14.779], [2.635, 9.93, 17.817], [5.75, 2.442, 21.642], [0.852, 4.421, 17.446], [9.752, 5.11, 13.515], [6.227, 3.457, 16.044], [1.162, 8.977, 16.62], [0.59, 9.738, 21.593], [8.174, 0.868, 20.716], [9.332, 0.793, 18.4], [0.855, 7.312, 16.511], [1.322, 3.4, 13.215], [8.142, 9.98, 18.574], [1.353, 2.881, 18.227], [0.6, 2.508, 21.902], [8.613, 4.464, 20.376], [4.212, 9.854, 14.917], [5.027, 6.918, 18.118], [0.196, 9.697, 15.445], [0.275, 9.47, 18.248], [8.391, 2.303, 18.683]]}, "structure_after_r2SCAN": {"cell_angstrom": [10.5, 10.5, 31.0], "elements": "Si O O O O Si O Si O O O O O O O O Si O O O O Si Si O Si Si Si Si O O O O O O O O O Si O O O Si Si O O O Si O Si Si Si Si O O Si O O O O O O O Si Si O O Si Si O Si O O Hf O O O Hf O O Hf O Hf Hf Hf O O O Hf Hf Hf O O O O O O O O O O O Hf O Hf Hf O O O Hf Hf O Hf O Hf O O O O O Hf Hf O O O O O Hf O O O O Hf Hf O Hf O O O O O O O Hf Hf O O O Tc O Mo O O Mo O O O O O O Mo O O Mo O O Mo O O O O O O Tc Mo O O O", "tags": "111110011001101000000000011101110111111111001001100110110110101100000001212111111121211212121212122122221121111111212222212221112212211122221222111111111111111111111111111111111", "positions_angstrom": [[1.553, 9.431, 11.3], [3.732, 5.895, 14.691], [8.384, 10.278, 12.884], [2.133, 7.896, 11.177], [3.986, 0.283, 10.095], [8.188, 0.898, 6.721], [1.486, 5.811, 5.072], [3.471, 1.045, 11.422], [0.007, 6.377, 11.444], [5.612, 6.841, 7.069], [10.018, 4.666, 8.332], [8.334, 3.417, 9.802], [5.139, 3.806, 13.488], [2.063, 1.444, 7.692], [8.661, 9.096, 10.417], [3.98, 1.221, 5.744], [5.26, 0.381, 6.314], [0.76, 6.857, 7.388], [5.217, 0.581, 7.915], [10.128, 4.132, 5.825], [8.543, 2.496, 7.048], [6.962, 6.324, 7.868], [1.515, 7.2, 5.982], [6.756, 0.891, 5.909], [4.861, 9.972, 9.023], [1.565, 6.369, 11.046], [9.695, 2.634, 10.236], [8.56, 1.396, 12.829], [9.312, 0.175, 5.747], [2.598, 2.413, 11.202], [7.992, 5.426, 11.467], [2.297, 5.12, 11.811], [3.102, 7.544, 6.195], [0.157, 9.328, 12.078], [6.044, 3.646, 11.054], [2.565, 10.394, 12.16], [6.236, 9.422, 9.668], [-0.219, 3.613, 14.047], [1.386, 10.253, 9.9], [10.358, 1.745, 9.058], [6.624, 5.455, 9.216], [5.772, 2.783, 12.406], [1.259, 4.335, 5.786], [4.125, 8.691, 8.33], [1.704, 5.884, 9.526], [7.865, 5.227, 7.002], [2.407, 1.551, 6.062], [8.714, 7.616, 12.707], [9.186, 6.09, 12.328], [0.943, 5.465, 8.209], [9.067, 4.085, 7.081], [7.729, 9.165, 9.081], [7.135, 2.125, 12.918], [0.387, 9.993, 7.612], [9.059, 9.066, 12.014], [9.425, 2.234, 13.932], [1.448, 0.438, 5.366], [9.276, 1.607, 11.396], [-0.624, 5.525, 22.019], [7.754, 7.709, 8.3], [0.324, 3.629, 10.839], [8.077, 10.421, 8.066], [7.247, 4.5, 10.372], [1.66, 3.609, 11.777], [0.643, 8.482, 5.429], [5.111, 9.277, 5.99], [0.287, 9.986, 5.988], [4.492, 8.036, 6.873], [2.027, 2.975, 5.328], [0.948, 0.635, 8.613], [1.867, 4.512, 7.289], [0.155, 3.821, 15.62], [7.002, 9.042, 24.418], [1.889, 8.909, 15.182], [3.121, 9.035, 25.904], [4.707, 2.972, 19.077], [8.521, 0.279, 21.848], [-1.007, 0.441, 19.875], [2.609, 7.292, 17.324], [0.729, 5.35, 20.368], [4.403, 5.221, 17.138], [3.073, 7.504, 21.729], [-0.833, 0.28, 25.515], [0.426, 9.201, 19.758], [5.887, 0.293, 24.134], [7.431, 7.129, 20.371], [-0.618, 3.814, 20.225], [4.419, 0.288, 25.528], [3.41, 9.557, 18.407], [1.759, 5.526, 24.424], [4.445, 9.066, 21.998], [0.312, 9.028, 25.942], [5.05, 6.866, 21.262], [3.121, 5.529, 25.905], [8.644, 3.969, 17.48], [0.314, 5.525, 25.942], [8.105, 0.464, 16.681], [5.567, 5.541, 25.956], [0.316, 2.026, 25.941], [7.346, 5.553, 22.293], [3.171, 3.785, 23.94], [-0.83, 7.278, 25.519], [3.168, 0.283, 23.943], [-0.832, 3.778, 25.518], [0.494, 2.031, 20.364], [1.678, 0.366, 20.261], [3.124, 2.037, 25.897], [5.937, 5.641, 19.015], [5.953, 8.914, 20.596], [8.885, 7.337, 21.823], [1.903, 3.546, 20.317], [3.174, 0.194, 21.696], [2.893, 5.863, 19.702], [8.67, 3.797, 21.857], [8.414, 0.292, 23.931], [1.933, 1.969, 22.304], [8.419, 7.286, 23.935], [3.172, 7.277, 23.946], [8.372, 9.041, 25.889], [4.418, 3.788, 25.53], [7.005, 5.541, 24.423], [2.156, 5.575, 22.148], [5.89, 7.289, 24.138], [5.567, 2.039, 25.95], [5.564, 9.039, 25.947], [-0.02, 7.259, 20.276], [3.177, 3.583, 21.837], [7.308, 8.851, 22.274], [0.641, 0.278, 24.127], [8.373, 5.536, 25.896], [7.215, 2.239, 22.262], [7.003, 2.042, 24.419], [1.757, 9.029, 24.425], [0.471, 5.237, 18.311], [6.04, 2.154, 20.481], [2.364, 3.493, 17.4], [8.416, 3.79, 23.934], [0.645, 7.276, 24.134], [5.889, 3.795, 24.139], [0.641, 3.777, 24.128], [1.935, 9.041, 22.371], [8.375, 2.038, 25.891], [4.42, 7.285, 25.532], [1.757, 2.029, 24.42], [4.374, 8.794, 13.742], [4.774, 1.531, 12.217], [2.454, 8.443, 19.989], [6.236, 5.583, 20.67], [6.403, 5.69, 15.184], [3.873, 2.702, 17.499], [4.986, 4.426, 21.372], [4.765, 7.921, 18.821], [4.968, 4.806, 15.056], [4.319, 9.228, 16.513], [3.487, 0.98, 17.594], [4.443, -0.091, 19.915], [3.494, 0.704, 14.728], [1.462, 9.565, 17.883], [4.376, 1.901, 21.675], [-0.189, 3.809, 17.439], [9.567, 4.979, 13.481], [4.863, 3.027, 16.029], [0.211, 8.857, 16.468], [-0.736, 9.185, 21.652], [6.756, 0.262, 20.909], [8.099, 0.156, 18.316], [-0.185, 7.25, 16.106], [1.191, 3.32, 13.298], [6.895, 9.418, 18.698], [0.175, 2.242, 18.266], [-0.77, 1.967, 21.97], [7.221, 3.972, 20.367], [3.516, 9.539, 14.969], [3.767, 6.458, 18.245], [-0.564, 9.865, 15.351], [-0.908, 9.172, 18.097], [7.278, 1.673, 18.888]]}, "run_times": ["melt and quench of 2 cells with the learned potential PET-MAD, 64 runs (177 atoms): 2,484 to 8,202 s each on 4 vCPUs (AMD EPYC, Intel Xeon).", "r²SCAN relaxation, 128 runs (177 atoms): 149 to 1,150 s each on 16 vCPUs (AMD EPYC, Intel Xeon).", "HSE06 single point, 4 runs (177 atoms): 838 to 1,922 s each on 16 vCPUs (AMD EPYC, Intel Xeon)."]}